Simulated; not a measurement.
{"formula": "C28H34", "space_group": "P-1", "property": "relaxed structure and formation energy", "method": {"name": "r²SCAN+rVV10", "program": "dft", "known_error": "On molecular and organic crystals with hydrogen in our tests, none with a Hubbard U, it put 14 formation energies 0.1 eV per atom below their measured enthalpies, and made volumes 5% too small, on average. Its competing phases and elements may have used any of our builds. Put on one zero, their energies agreed within 0.13 meV per atom in nine of ten, but about one magnetic run in fifty ended in another state."}, "notes": ["The hull is built from a list of measured and predicted phases of these elements, in the same method. Most of those were relaxed by a learned potential and then loosely by DFT, which in a few left the potential's cell as it was.", "The formation energy leaves out zero-point energy, which matters with so much hydrogen.", "The cohesive energy is relative to free atoms, and not to free molecules.", "An organic compound can lie far above the hull and still keep, since its bonds change only over high barriers.", "The groups are judged by their atoms' distances, and leave out bonds to metals.", "A label such as C1 counts that element's sites, in the structure's order.", "The formation energy is relative to graphite and H₂ molecules.", "Our list of phases has no other structure of this formula, so none was compared.", "In a crystal of molecules, the gap in r²SCAN+rVV10 was typically 35 to 45% narrower than by G₀W₀ in our tests."], "structure": {"cell": {"a": 6.446, "b": 6.837, "c": 12.299, "alpha": 93.72, "beta": 93.23, "gamma": 104.75}, "sites": [["C", "2i", 0.0185, 0.3087, 0.4652], ["C", "2i", 0.0911, 0.1642, 0.7964], ["C", "2i", 0.1014, 0.5657, 0.2019], ["C", "2i", 0.1205, 0.7855, 0.1775], ["C", "2i", 0.1518, 0.8084, 0.0549], ["C", "2i", 0.1745, 0.6404, 0.5607], ["C", "2i", 0.1893, 0.4463, 0.5245], ["C", "2i", 0.3051, 0.9326, 0.2472], ["C", "2i", 0.3536, 0.7851, 0.6257], ["C", "2i", 0.3472, 0.7486, 0.0136], ["C", "2i", 0.3482, 0.1411, 0.2358], ["C", "2i", 0.3975, 0.9928, 0.6135], ["C", "2i", 0.4353, 0.8694, 0.3246], ["C", "2i", 0.4855, 0.7205, 0.7023], ["H", "2i", 0.0325, 0.5348, 0.8492], ["H", "2i", 0.0049, 0.7163, 0.0088], ["H", "2i", 0.0378, 0.1625, 0.4344], ["H", "2i", 0.0929, 0.0102, 0.8147], ["H", "2i", 0.0701, 0.5427, 0.287], ["H", "2i", 0.117, 0.1779, 0.71], ["H", "2i", 0.162, 0.9658, 0.0383], ["H", "2i", 0.2267, 0.2701, 0.8441], ["H", "2i", 0.2474, 0.5195, 0.1856], ["H", "2i", 0.2508, 0.1967, 0.1765], ["H", "2i", 0.3021, 0.0467, 0.5526], ["H", "2i", 0.3389, 0.4044, 0.5408], ["H", "2i", 0.3335, 0.5865, 0.0171], ["H", "2i", 0.3671, 0.7829, 0.9287], ["H", "2i", 0.4051, 0.7101, 0.3385], ["H", "2i", 0.453, 0.5604, 0.7156], ["H", "2i", 0.4944, 0.8319, 0.0619]], "relaxed_in": "r²SCAN+rVV10", "before_relaxation": {"source": "a measured one from the Crystallography Open Database", "space_group": "P-1", "cell": {"a": 6.663, "b": 6.883, "c": 12.477, "alpha": 94.7, "beta": 94.35, "gamma": 103.4}, "sites": [["C", "2i", 0.0187, 0.3099, 0.4627], ["C", "2i", 0.0688, 0.1399, 0.7973], ["C", "2i", 0.1033, 0.5782, 0.208], ["C", "2i", 0.131, 0.7956, 0.1801], ["C", "2i", 0.1601, 0.8042, 0.0587], ["C", "2i", 0.1698, 0.6391, 0.5609], ["C", "2i", 0.1856, 0.4458, 0.5224], ["C", "2i", 0.3154, 0.9394, 0.2488], ["C", "2i", 0.3469, 0.783, 0.6262], ["C", "2i", 0.3482, 0.7389, 0.0218], ["C", "2i", 0.3627, 0.1452, 0.2353], ["C", "2i", 0.3926, 0.9876, 0.6124], ["C", "2i", 0.4414, 0.8769, 0.3267], ["C", "2i", 0.4731, 0.719, 0.7037], ["H", "2i", 0.026, 0.509, 0.8385], ["H", "2i", 0.031, 0.722, 0.0161], ["H", "2i", 0.038, 0.177, 0.4332], ["H", "2i", 0.063, 0.003, 0.816], ["H", "2i", 0.075, 0.57, 0.2855], ["H", "2i", 0.09, 0.144, 0.7162], ["H", "2i", 0.169, 0.948, 0.0386], ["H", "2i", 0.198, 0.233, 0.843], ["H", "2i", 0.23, 0.522, 0.1958], ["H", "2i", 0.278, 0.196, 0.1809], ["H", "2i", 0.308, 0.04, 0.555], ["H", "2i", 0.316, 0.408, 0.5339], ["H", "2i", 0.341, 0.588, 0.0332], ["H", "2i", 0.365, 0.756, 0.9452], ["H", "2i", 0.411, 0.736, 0.3424], ["H", "2i", 0.439, 0.577, 0.7175], ["H", "2i", 0.481, 0.813, 0.0667]]}}, "values": {"formation_energy_eV_per_atom": -0.084, "energy_above_hull_meV_per_atom": 93, "cohesive_energy_eV_per_atom": 4.85, "band_gap_eV": 3.23, "gap_is_direct": false, "least_direct_gap_eV": 3.29, "density_g_per_cm3": 1.18, "volume_Å3_per_atom": 8.41, "magnetic_order": "none", "covalent_groups_of_non_metals_per_formula_unit": {"C28H34": 1}, "dimensions_of_bonding": 0, "is_polar": false, "nearest_neighbours_Å": {"C–H": 1.08, "C–C": 1.39}, "neighbours": {"C1, C7, C11, C12, C13 and C14": "1 H at 1.08 to 1.09 Å and 2 C at 1.39 to 1.40 Å (C–C–C 121 to 122°)", "C2, C3 and C10": "3 H at 1.09 Å and 1 C at 1.52 to 1.53 Å", "C4": "4 C (3 at 1.53 and 1 at 1.55 Å)", "C5": "2 H at 1.09 and 1.10 Å (106° apart) and 2 C at 1.52 and 1.55 Å (C–C–C 115°)", "C6, C8 and C9": "3 C at 1.39 to 1.53 Å", "H1, H2, H3, H4, H5, H6, H7, H8, H9, H10, H11, H12, H13, H14, H15, H16 and H17": "1 C at 1.08 to 1.10 Å"}, "lowest_mixture_of_other_formulas": [{"formula": "CH4", "space_group": "I-43m", "share_of_atoms": 0.685, "formation_energy_eV_per_atom": -0.258, "structure_is_from": "the Materials Project"}, {"formula": "C", "share_of_atoms": 0.315}], "energy_above_that_mixture_meV_per_atom": 93}, "measured": ["Measured at 120 K: a = 6.663 Å, b = 6.883 Å, c = 12.477 Å, α = 94.70°, β = 94.35° and γ = 103.40° (The Journal of Physical Chemistry C, 2013; COD 1511817). The relaxed volume is 5.5% smaller. In the measured cell, the relaxed fractional coordinates put every atom but H within 0.20 Å of its measured place, and every H within 0.29 Å. A measured place of H is often rough, above all where it was found with X-rays, which hardly see H and put it too near the atom that it is bonded to.", "Measured: volume 8.90 Å³/atom (120 K, diffraction)."], "notes_on_the_results": {"notes": ["DFT reaches this structure both by itself and after a learned potential has taken the relaxation's first steps. No distortion of lower symmetry was looked for, except any that an order of spins or orbitals brings, so the crystal may be unstable against one.", "Its volume ends 6% smaller than in the measured structure from which it began. The calculation leaves out thermal and zero-point expansion.", "The strongest bonds, judged by their lengths, form separate C₂₈H₃₄ groups, and the shortest contact between those is H–H at 2.21 Å. Between atoms other than H it is C–C at 3.15 Å.", "No moments survive from a start with parallel spins.", "The band gap is indirect, from the zone-boundary point k = (0, 0.5, −0.5) to the zone-boundary point k = (0.5, 0, 0). The least direct gap lies at the zone-boundary point k = (0.5, 0, −0.5). Here k is in the reciprocal axes of the conventional cell."]}, "run_times": {"relaxation_and_ground_state": ["The learned potential PET-MAD, first guess at the structure, which DFT may not use (62 atoms): 26 s on 4 vCPUs (Intel Xeon).", "r²SCAN+rVV10 single point, 2 runs (62 atoms, 18 k-points, spin-polarised): 9 to 13 s each on 16 vCPUs (AMD EPYC).", "r²SCAN+rVV10 relaxation, 5 runs (62 atoms): from 9 s (18 k-points, 2 steps) to 26 s (18 k-points, 12 steps) on 16 vCPUs (AMD EPYC), summing to 87 s.", "r²SCAN+rVV10 single point with band energies, 3 runs (62 atoms, 18 k-points): from 12 s (bands at 15 k-points) to 26 s (bands at 110 k-points) on 16 vCPUs (AMD EPYC), summing to 55 s.", "Together these used 45 vCPU-minutes."]}}